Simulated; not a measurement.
{"formula": "Ti4AuSnC2", "space_group": "P-6m2", "property": "Bader charges", "method": {"name": "r²SCAN, with Bader's analysis of the density", "program": "our DFT code", "known_error": "In our tests on over 100 crystals, our DFT code's and VASP's mean charges of an element differed by 0.01 e in the median, and by about 0.3 e at most, in perchlorates, where our DFT code's match a calculation with all the electrons."}, "notes": ["Sites are numbered by element in the order of the structure's list, and are given only where an element's atoms differ by 0.05 e or more.", "A Bader charge is not an oxidation state: in a salt it's usually smaller, and in an alloy it also counts how the atoms share the space.", "Our own script averages the atoms' charges, and gives any maximum of the density on a bond between two like atoms of a non-metal or metalloid to those atoms.", "Electrons between the atoms, as in an electride, count as an atom's unless the density has a maximum there.", "The values leave out spin–orbit coupling."], "values": {"mean_charges_e": {"Ti": 1.54, "Au": -1.14, "Sn": -0.87, "C": -2.08}, "charges_of_unlike_sites_e": {"Ti1": 1.48, "Ti2": 1.6}, "mean_basin_volumes_Å3": {"Ti": 9.6, "Au": 24.2, "Sn": 25.3, "C": 13.5}}, "structure": {"cell": {"a": 3.115, "c": 13.671}, "sites": [["Ti", "2g", 0, 0, 0.3289], ["Ti", "2h", "1/3", "2/3", 0.1624], ["Au", "1a", 0, 0, 0], ["Sn", "1d", "1/3", "2/3", 0.5], ["C", "2i", "2/3", "1/3", 0.246]], "relaxed_in": "r²SCAN", "starting_structure": "a calculated one from the Open Quantum Materials Database"}, "ground_state": {"method": "r²SCAN", "program": "our DFT code", "energy_above_hull_meV_per_atom": 26, "magnetic_order": "none"}, "run_times": {"this_property": ["Our DFT code, r²SCAN single point with Bader charges (8 atoms, 1,024 k-points): 25 s on 4 vCPUs (AMD EPYC)."]}}